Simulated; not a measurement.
{"formula": "Zn4Te3Se", "space_group": "P-43m", "property": "core-level binding energy in X-ray photoemission", "of": {"line": "Zn 2p3/2"}, "method": {"name": "HSE06 without the valence electrons' spin–orbit coupling, with a core electron taken out of one atom in a supercell of 32 atoms, and the valence electrons relaxed (ΔSCF)", "program": "dft", "known_error": "In our tests without moments, this calculation in HSE06 put 15 measured lines of elements past Ti too low by 0.4 to 2.8 eV, so only differences between one element's crystals should be set against measurements."}, "notes": ["The hole leaves the supercell charged. The DFT code adds 0.29 eV for its periodic images, with the electrons' permittivity of 7.5 that it gives in r²SCAN.", "Counted from the valence band's top, an energy tells as much of that top as of the atom's charge, and a spectrum that is counted from the Fermi level would lie higher.", "If the valence band's top is mainly of the p states of Te, spin–orbit coupling would raise it, and the energy with it, by tenths of an eV.", "The energies are the calculation's own, with no measured line to set their scale. In the supercell, the DFT code's search for a lower state of the electrons was off. Satellites, vibrations and surfaces are left out.", "The remaining notes are on the crystal's structure and ground state.", "The gap in r²SCAN+rVV10 is typically 20 to 30% too narrow, by our tests.", "With spin–orbit coupling a gap in r²SCAN+rVV10 is usually too narrow, so it needn't be nearer the real one than the gap without."], "structure": {"cell": {"a": 5.974}, "sites": [["Zn", "4e", 0.2406, 0.2406, 0.2406], ["Te", "3c", 0, 0.5, 0.5], ["Se", "1a", 0, 0, 0]], "relaxed_in": "r²SCAN+rVV10", "starting_structure": "an ordered model of a disordered alloy, made by putting other elements into a structure from the Materials Project or the Crystallography Open Database and relaxing it with the learned potential PET-OMat"}, "values": {"binding_energy_from_the_valence_band_top_eV": 1018.67, "counted_from": "the valence band's top"}, "ground_state": {"method": "r²SCAN+rVV10", "program": "dft", "energy_above_hull_meV_per_atom": 18, "magnetic_order": "none"}, "notes_on_the_results": {"notes": ["The same calculation in plain r²SCAN gives 1024.23 eV. Part of that difference is the core's own, and alike in all of the element's crystals."]}, "run_times": {"this_property": ["HSE06 single point (8 atoms, 32 k-points): 13 s on 16 vCPUs (AMD EPYC).", "r²SCAN DFPT permittivity and Born charges with their ground state (8 atoms, 5×5×5 k-mesh, 5×5×5 k-mesh for the density and further k-points of its own for the field's response): 55 s on 4 vCPUs (AMD EPYC).", "pydefect, image-charge correction: 2 s on 4 vCPUs (AMD EPYC).", "HSE06 ΔSCF core-level binding energy from a ground state and a spin-polarised core-hole run (32 atoms, 2×2×2 k-mesh): 11 min on 16 vCPUs (AMD EPYC).", "r²SCAN+rVV10 single point (8 atoms, 32 k-points): 6 s on 4 vCPUs (AMD EPYC).", "r²SCAN single point (8 atoms, 32 k-points): 7 s on 4 vCPUs (AMD EPYC).", "r²SCAN ΔSCF core-level binding energy from a ground state and a spin-polarised core-hole run (32 atoms, 2×2×2 k-mesh): 33 s on 16 vCPUs (AMD EPYC).", "Together these used 3.3 vCPU-hours."]}}